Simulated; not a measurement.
{"formula": "PtS", "space_group": "P4_2/mmc", "property": "lattice thermal conductivity", "of": {"temperature_K": 600}, "method": {"name": "the phonons' Boltzmann equation with three-phonon, four-phonon and isotope scattering, and wave-like tunnelling between branches, on forces from r²SCAN", "program": "The DFT code, phono3py 4.13 and FourPhonon 1.3, with our own scripts for the force constants", "known_error": "In our test of r²SCAN near 300 K on 44 crystals that are bonded in three dimensions, it lay typically 13% above single crystals' measured values and 50% above polycrystals', and one in ten was off by a factor of 2."}, "notes": ["The conductivity is a mean over directions, for the perfect lattice as it is at 0 K, whether or not that survives to this temperature.", "The force constants were fitted to the forces in 96 randomly displaced supercells, with Born charges found by perturbation theory with r²SCAN.", "The strongest bonds set the cubic forces' share, which says little of a loosely held atom.", "The carriers' medians are weighted by the heat that each mode carries, and that of the free path needn't be the product of the other two. These medians follow whichever modes still carry the heat, so more scattering can raise them.", "Branches are counted from the lowest at each wavevector.", "The phonons' mesh has 3,971 wavevectors, and a listed mode's share of the heat is that of all its equivalent wavevectors together. The modes nearest Γ also stand for the longer waves that the mesh misses, so their shares, and those of the lowest frequencies, depend on the mesh. The four-phonon rates are sampled at random, so the lifetime and share of a mode that is scattered mostly that way can be far off.", "The grains' walls are taken to scatter every phonon.", "Wavevectors q are in the reciprocal axes of the conventional cell.", "The values leave out spin–orbit coupling."], "caution": "The crystal's structure or ground state is in some doubt; see the notes after the results.", "values": {"conductivity_W_per_m_K": 33, "conductivity_by_axis_W_per_m_K": {"a": 33, "b": 33, "c": 33}, "isotopically_pure_conductivity_W_per_m_K": 34, "conductivity_in_100_nm_grains_W_per_m_K": 17, "lattice_thermal_diffusivity_mm2_per_s": 15, "isochoric_heat_capacity_MJ_per_m3_K": 2.14, "heat_carriers": {"median_free_path_nm": 79, "median_speed_km_per_s": 2.5, "median_lifetime_ps": 30, "percent_of_heat_capacity_that_carries_half_the_heat": 4.8}, "frequency_below_which_heat_is_carried_cm-1": {"50%": 70, "90%": 142}, "percent_of_heat_by_frequency_cm-1": {"0 to 20": 7, "20 to 40": 19, "40 to 60": 16, "60 to 80": 14, "80 to 100": 13, "100 to 120": 12, "120 to 140": 8, "140 to 160": 5, "160 to 180": 2, "over 180": 4}, "percent_of_heat_by_branch": {"1": 26, "2": 28, "3": 24, "4": 7, "5": 8, "6": 4, "7 to 12": 4}, "modes_that_carry_the_most_heat": [{"branch": 3, "at": "q = (1/19, 0, 0)", "equivalent_wavevectors": 4, "frequency_cm-1": 23, "speed_km_per_s": 4.4, "lifetime_ps": 270, "percent_of_heat": 1.7}, {"branch": 3, "at": "q = (1/19, 0, 1/11)", "equivalent_wavevectors": 8, "frequency_cm-1": 34, "speed_km_per_s": 4.9, "lifetime_ps": 120, "percent_of_heat": 1.7}, {"branch": 2, "at": "q = (1/19, 0, 1/11)", "equivalent_wavevectors": 8, "frequency_cm-1": 18, "speed_km_per_s": 2.6, "lifetime_ps": 300, "percent_of_heat": 1.1}, {"branch": 3, "at": "q = (1/19, 1/19, 1/11)", "equivalent_wavevectors": 8, "frequency_cm-1": 38, "speed_km_per_s": 4.7, "lifetime_ps": 97, "percent_of_heat": 1.0}, {"branch": 3, "at": "q = (0, 0, 1/11)", "equivalent_wavevectors": 2, "frequency_cm-1": 28, "speed_km_per_s": 5.6, "lifetime_ps": 200, "percent_of_heat": 1.0}, {"branch": 1, "at": "q = (1/19, 0, 1/11)", "equivalent_wavevectors": 8, "frequency_cm-1": 11, "speed_km_per_s": 1.7, "lifetime_ps": 560, "percent_of_heat": 0.9}, {"branch": 3, "at": "q = (2/19, 1/19, 1/11)", "equivalent_wavevectors": 16, "frequency_cm-1": 52, "speed_km_per_s": 4.2, "lifetime_ps": 55, "percent_of_heat": 0.8}, {"branch": 3, "at": "q = (1/19, 1/19, 0)", "equivalent_wavevectors": 4, "frequency_cm-1": 27, "speed_km_per_s": 3.8, "lifetime_ps": 200, "percent_of_heat": 0.8}], "heat_capacity_weighted_anharmonic_linewidth_percent_of_frequency": 0.51, "cubic_forces_at_classical_thermal_displacements_percent_of_harmonic": 18, "four_phonon_percent_of_heat_carrying_phonons_scattering": 17, "tunnelling_percent_of_conductivity": 0}, "structure": {"cell": {"a": 3.495, "c": 6.112}, "sites": [["Pt", "2c", 0, 0.5, 0], ["S", "2e", 0, 0, 0.25]], "relaxed_in": "r²SCAN", "starting_structure": "a measured one from the Crystallography Open Database"}, "ground_state": {"method": "r²SCAN", "program": "dft", "energy_above_hull_meV_per_atom": 0, "magnetic_order": "none"}, "notes_on_the_results": {"notes": ["The conductivity would be 24% higher without four-phonon scattering, and 4% lower in the relaxation-time approximation.", "Our own correction for the longest sound waves, which phono3py's mesh samples poorly, gives 5% of the conductivity.", "A separate calculation of its harmonic spectrum, by frozen waves, found no imaginary mode at its own wavevectors.", "The remaining notes are on the crystal's structure and ground state.", "Learned potentials relaxed some other structures of this formula and put them higher, and DFT didn't calculate them, so one may still be lower.", "At its size, the gap in r²SCAN is typically 20 to 40% too narrow, by our tests, and can be under half the real one."]}, "run_times": {"this_property": ["Drawing of randomly displaced supercells: 1 s on 4 vCPUs (AMD EPYC).", "r²SCAN single point, 16 runs: from 10 s (28 atoms, 20 k-points) to 21 s (32 atoms, 3×3×3 k-mesh) on 16 vCPUs, summing to 3.6 min.", "r²SCAN single point, 84 runs: from 10 s (16 atoms, 3×3×3 k-mesh) to 67 s (32 atoms, 12 k-points) on 4 vCPUs, summing to 36 min.", "r²SCAN DFPT permittivity and Born charges with their ground state (4 atoms, 486 k-points, 800-point k-mesh for the field's response in a reduced basis): 3.7 min on 4 vCPUs (Intel Xeon).", "phono3py and FourPhonon, phonon Boltzmann transport with three-phonon scattering and randomly sampled four-phonon processes, after a fit of force constants to given forces (4 atoms, 3,971 three-phonon q-points): 3.9 min on 16 vCPUs (AMD EPYC).", "Together these used 4.7 vCPU-hours."]}}